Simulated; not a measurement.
{"formula": "LaYCu3", "space_group": "Cmcm", "property": "relaxed structure and formation energy", "method": {"name": "r²SCAN", "program": "dft", "known_error": "On alloys and other crystals with few anions or none in our tests, it missed measured formation enthalpies by 0.05 eV per atom and volumes by 1.5% on average. Its competing phases and elements may have used any of our builds. Put on one zero, their energies agreed within 0.13 meV per atom in nine of ten, but about one magnetic run in fifty ended in another state."}, "notes": ["A learned potential took the relaxation's first steps, and DFT finished it. No distortion of lower symmetry was looked for, except any that an order of spins or orbitals brings, so the crystal may be unstable against one.", "The hull is built from a list of measured and predicted phases of these elements, in the same method. Most of those were relaxed by a learned potential and then loosely by DFT, which in a few left the potential's cell as it was.", "In our tests the cohesive energies of 22 transition metals missed by 0.4 eV per atom on average, and a compound carries its elements' errors in proportion.", "The states at the Fermi level are averaged over about 0.1 eV.", "A label such as Cu1 counts that element's sites, in the structure's order.", "The formation energy is relative to double hcp La, hcp Y (ferromagnetic in r²SCAN, unlike the real metal; the moments lower that metal by about 40 meV per Y atom) and fcc Cu.", "Our list of phases has no other structure of this formula, so none was compared."], "structure": {"cell": {"a": 3.82, "b": 26.065, "c": 4.23}, "sites": [["La", "4c", 0, 0.0722, 0.25], ["Y", "4c", 0, 0.7956, 0.25], ["Cu", "4c", 0, 0.3792, 0.25], ["Cu", "4c", 0, 0.4752, 0.25], ["Cu", "4c", 0, 0.6745, 0.25]], "relaxed_in": "r²SCAN", "before_relaxation": {"source": "a calculated one from the Alexandria database", "space_group": "Cmcm", "cell": {"a": 3.818, "b": 25.664, "c": 4.356}, "sites": [["La", "4c", 0, 0.0732, 0.25], ["Y", "4c", 0, 0.7945, 0.25], ["Cu", "4c", 0, 0.3786, 0.25], ["Cu", "4c", 0, 0.4758, 0.25], ["Cu", "4c", 0, 0.6751, 0.25]]}}, "values": {"formation_energy_eV_per_atom": -0.2, "energy_above_hull_meV_per_atom": 13, "cohesive_energy_eV_per_atom": 4.15, "band_gap_eV": 0.0, "states_at_fermi_level_per_eV_per_atom": 0.7, "unenhanced_sommerfeld_coefficient_mJ_per_K2_per_mol_of_atoms": 1.66, "density_g_per_cm3": 6.6, "volume_Å3_per_atom": 21.06, "magnetic_order": "none", "dimensions_of_bonding": 3, "is_polar": false, "nearest_neighbours_Å": {"Cu–Cu": 2.48, "Y–Cu": 2.9, "La–Cu": 3.11}, "neighbours": {"La": "12 Cu at 3.11 to 3.28 Å and 2 La at 3.82 Å", "Y": "7 Cu (2 at 2.90, 4 at 2.95 and 1 at 3.16 Å) and 6 Y (4 at 3.71 and 2 at 3.82 Å)", "Cu1": "3 Cu (1 at 2.50 and 2 at 2.54 Å), 2 Y at 2.90 Å and 4 La at 3.12 Å", "Cu2": "3 Cu (2 at 2.48 and 1 at 2.50 Å) and 6 La (4 at 3.11 and 2 at 3.17 Å)", "Cu3": "2 Cu at 2.54 Å (113° apart), 5 Y (4 at 2.95 and 1 at 3.16 Å) and 2 La at 3.28 Å"}, "lowest_mixture_of_other_formulas": [{"formula": "LaCu2", "space_group": "P6/mmm", "share_of_atoms": 0.6, "formation_energy_eV_per_atom": -0.195, "structure_is_from": "the Materials Project"}, {"formula": "YCu", "space_group": "Pnma", "share_of_atoms": 0.4, "formation_energy_eV_per_atom": -0.242, "structure_is_from": "the Materials Project"}], "energy_above_that_mixture_meV_per_atom": 13}, "notes_on_the_results": {"notes": ["The relaxed crystal is itself among the listed phases, one from Alexandria.", "No lower state came from starting with parallel or opposed spins."]}, "run_times": {"relaxation_and_ground_state": ["The learned potential PET-MAD, first guess at the structure, which DFT may not use (10 atoms): 11 s on 4 vCPUs (AMD EPYC).", "r²SCAN single point, 5 runs (10 atoms): from 14 s (200 k-points, light settings) to 25 s (60 k-points, spin-polarised) on 4 vCPUs (AMD EPYC), summing to 89 s.", "r²SCAN single point, 9 runs: from 12 s (10 atoms, 243 k-points, spin-polarised, light settings) to 57 s (20 atoms, 135 k-points, spin-polarised, light settings) on 16 vCPUs (AMD EPYC), summing to 4.6 min.", "r²SCAN relaxation (10 atoms, 200 k-points, 6 steps): 16 s on 16 vCPUs (AMD EPYC).", "r²SCAN single point with band energies (10 atoms, 200 k-points, bands at 204 k-points): 17 s on 16 vCPUs (AMD EPYC).", "Together these used 89 vCPU-minutes."]}}